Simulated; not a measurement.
{"step": "Mo(C6H6)2* → Mo(C6H6)* + C6H6*", "covered_by": "C6H6*, 2 in the cell, or 1.2 a nm²", "abbreviations": {"C6H6": "benzene, C6H6"}, "face": "tetragonal MoSi₂(112)", "about": "Part of a network of reactions for the thermal atomic layer deposition of MoSi2 on itself. The slab was cut from the crystal at rev-vdW-DF2's lattice (a = 3.215, c = 7.867 Å), and is 8.3 Å thick, with its lowest 57% of atoms held and Si outermost. In rev-vdW-DF2 it had the lowest surface energy of 19 endings of 9 low-index faces that aren't polar, each in its smallest cell, at chemical potentials midway between those of the film's equilibria with its two neighbouring solids. In rev-vdW-DF2's tests of this slab with Cl, CO and an adatom, a finer k-mesh than the energies' moved an energy of adsorption by up to 0.02 eV (1.8%), a wider cell (where the site was the same) by 0.03 eV (2.3%), and more held layers by 0.09 eV (7.4%), where the percentages are of those energies' mean size. Its outer atoms shift off their symmetric places, in patterns that lie within 0.02 eV a cell of one another. The film is taken to be this form of the crystal, though it may grow in another, or be amorphous.", "method": "Plane-wave PAW DFT in our DFT code. rev-vdW-DF2 made the structures and vibrations, from starts that learned potentials proposed, and r²SCAN+rVV10, optB88-vdW and RPBE are single points on those structures. optB88-vdW is close kin to rev-vdW-DF2, so their agreement shows little. RPBE has no dispersion, so it binds large fragments too weakly, to the slab and to each other. A star marks what is adsorbed. Energies are electronic, with no zero-point energy unless they say so. PET-MAD ran with D3 dispersion. The slab is Mo32Si80, with its lowest 64 atoms held, in a cell of 1.65 nm² by 27.5 Å, with a dipole correction. Its k-mesh is 2×2 shifted for structures and 2×2 shifted for energies, which are extrapolated from a Gaussian smearing of 0.2 eV. Each energy had a search for lower electronic states. rev-vdW-DF2's also tested for a magnet, and the other methods have spin only where it found one. In a bond or a structure the slab's atoms are marked (s) and the layer's (l), and z is from the slab's highest atom under the layer alone. Atoms count as bonded within 1.22 times the sum of their covalent radii plus 0.1 Å, and hollows of different stacking aren't told apart. Wavenumbers are with the slab held still, so by the reduced mass the stretch of a bond to one of its atoms is too low, by up to about half where that atom is much the lighter. The layer is held still too, so the stretch of a heavy atom's bond to one of its light atoms can be several times too low. The layer's copies are spectators, and whatever the equation names is added to them. Every structure has that same count, which stay whole on the slab but are arranged anew, and its energy is taken against the layer alone, as its own search arranged it, which needn't be the lowest way. What is added can squeeze the spectators into the rest of a small cell, which can cost more than on a wide face at this coverage. Only a metal atom that is added, bare or in a complex, may bond to spectators, and not if one of its ligands is their like. Any other bond to one counts as another species, and so as another step. Whether such a layer would form, or last at a process's temperature, isn't tested here. Each reactant and product is at its lowest found, in a cell of its own with the whole layer. But Mo(C6H6)2* was sought by landing the free molecule, so a lower form may lie behind a barrier. A path may pass through such a form, and the values still count from the given one.", "the_layer_alone_in_rev-vdW-DF2": {"copies_by_their_bonds": {"C to 1 Si (×2)": 2}}, "search": "The learned potential PET-MAD began 64 scans, and refined the lowest. DFT tried 4 of its lowest paths, and a lower one may exist. Moves between sites, of the spectators too, are taken to be faster than the step.", "known_errors": ["Against 15 barriers of small molecules on Ru, Rh, Ir and NiAl, derived from measurements (three are those of functionals that match molecular beams, one of them RPBE), the mean absolute error was 0.41 eV (46% of the mean size) in rev-vdW-DF2, 0.50 (55%) in r²SCAN+rVV10, 0.35 (39%) in optB88-vdW and 0.16 (18%) in RPBE. On average rev-vdW-DF2 put the 7 from the gas 0.56 eV (77%) too low, the 5 splittings on the surface 0.29 eV (31%) too low and the 3 recombinations 0.28 eV (22%) too high. In rev-vdW-DF2, 29 differences between them of over 0.2 eV (0.87 on average) were 58% off, and 86% had the right sign. So rev-vdW-DF2 missed our pass mark (0.2 eV and 25%, with differences under 50% off and 85% right in sign). RPBE met it. Trends between faces are barely tested. No measured case had a halogen, a precursor or a large ligand, or was on Mo or a silicide.", "In all 26 whole reactions that were checked against tabulated enthalpies (of metal halides, carbonyls and RuO₄), all four methods put the way from the gaseous precursor to the film too far uphill, by a mean 1.6 to 1.9 eV a molecule (47% to 57% of the mean size). Their spread doesn't show this error, and how it's shared among the steps is unknown.", "That check is of clean faces. Among spectators only two values were checked, water's binding among O on Ru and CO's barrier to burning among O on Rh (with 0.44 of a layer, against the measured 0.5), and the mean absolute error was 0.18 eV (20% of the mean size) in rev-vdW-DF2, 0.33 (37%) in r²SCAN+rVV10, 0.18 (21%) in optB88-vdW and 0.27 (30%) in RPBE. These are too few for a pass.", "A lower arrangement may exist. A fragment that is no step's reactant has seldom had such a start.", "Of 161 random states and tops on covered faces, a search twice as long from another seed found one lower by over 0.1 eV for 29 (18%), by 1.12 eV at most, and only a higher one for 25. It found one for 1 of the 2 that had none.", "In 14 random cases with no spin in the narrower cells, VASP's r²SCAN+rVV10 gave the saddles' heights over their two ends within 0.008 eV of this program's on average (1.0% of their mean size), and 0.04 eV at worst."], "outcome": "On the lowest proposed path DFT couldn't converge this step's saddle, so the barrier is only an estimate, which may be too high or too low. The top is no stationary point: DFT relaxed it with its reacting coordinates held where PET-MAD's path was highest, and with springs on any other bond within the adsorbate that was about to part. ", "in_rev-vdW-DF2": {"apart": {"Mo(C6H6)2*": "no bond to the slab"}, "at_the_top": {"bonds_to_the_slab_Å": "none, and the nearest contact is 2.67 Å", "own_bonds_Å": {"Mo1–C2": 2.26, "Mo1–C4": 2.26, "C2–C4": 1.42, "Mo1–C6": 2.29, "C4–C6": 1.42, "Mo1–C8": 2.34, "C6–C8": 1.42, "Mo1–C10": 2.35, "C8–C10": 1.42, "Mo1–C12": 2.3, "C2–C12": 1.42, "C10–C12": 1.41, "Mo1–C14": 2.32, "Mo1–C16": 2.35, "C14–C16": 1.42, "Mo1–C18": 2.31, "C16–C18": 1.41, "Mo1–C20": 2.24, "C18–C20": 1.42, "Mo1–C22": 2.19, "C20–C22": 1.43, "Mo1–C24": 2.27, "C14–C24": 1.42, "C22–C24": 1.42}, "bader_charge_e": 0.27, "bader_charges_e": {"Mo1": 1.05, "C2": -0.11, "C4": -0.11, "C6": -0.11, "C8": -0.12, "C10": -0.12, "C12": -0.11, "C14": -0.13, "C16": -0.12, "C18": -0.11, "C20": -0.11, "C22": -0.12, "C24": -0.11}, "work_function_eV": {"the_layer_alone": 4.26, "with_it": 3.42}, "wavenumbers_cm-1": "32 38 43 44 79 90 94 135 157 283 328 342 358 369 378 404 415 456 463 581 597 608 616 620 628 768 780 829 841 846 855 856 867 901 904 918 922 965 969 984 989 989 996 1002 1004 1108 1115 1120 1121 1125 1129 1306 1307 1374 1392 1409 1413 1418 1420 1450 1457 1495 1499 3048 3058 3061 3066 3070 3072 3078 3087 3088 3088 3092 3095", "to_the_nearest_spectators_Å": ["H15–H(l) 2.06", "C14–H(l) 2.47"]}}, "notes": ["The clean face's top is no saddle.", "The two faces' tops are bound in unlike ways, so their difference includes a change of path.", "In RPBE the reactant lies above the free molecule at this structure, so barriers and rates from that state mean little there."], "doubts": ["The barrier to getting through the layer from the gas has no estimate here, and may be what limits this step.", "Some of these results are doubtful; see the notes after them."], "notes_on_the_results": {"doubts": ["In rev-vdW-DF2 1 of 6 starts of Mo(C6H6)2* didn't stay as they were. The lowest of those bonded to a spectator, or changed or pushed off one, 0.39 eV above the given state."]}, "run_times": ["a search for a fragment's layers with the learned potential PET-MAD (172 atoms): 1,796 s on 16 vCPUs (AMD EPYC).", "anneals by molecular dynamics, and relaxations with a learned potential, and not DFT (136 atoms): 80 s on one shared H100.", "relaxations with a learned potential, and not DFT (136 atoms): 3 s on one shared H100.", "rev-vdW-DF2 relaxation of a slab in our DFT code, 4 runs (136 atoms): 186 to 794 s each on 16 vCPUs (AMD EPYC).", "rev-vdW-DF2 single point on a slab in our DFT code, with a search for lower electronic states, 4 runs (136 to 161 atoms): 34 to 368 s each on 16 vCPUs (AMD EPYC, Intel Xeon).", "a search for a fragment's poses with the learned potential PET-MAD (137 atoms): 1,403 s on 16 vCPUs (AMD EPYC).", "a search for a step's saddles with the learned potential PET-MAD, 2 runs (137 to 161 atoms): 6,941 to 8,895 s each on 16 vCPUs (AMD EPYC, Intel Xeon).", "a search for a fragment's poses among spectators with the learned potential PET-MAD (161 atoms): 2,016 s on 16 vCPUs (Intel Xeon).", "rev-vdW-DF2 search for a saddle and its ends in our DFT code, with the learned potential PET-MAD choosing the steps (161 atoms): 8,695 s on 16 vCPUs (Intel Xeon).", "r²SCAN+rVV10 single point on a slab in our DFT code, with a search for lower electronic states, 2 runs (136 to 161 atoms): 107 to 401 s each on 16 vCPUs (AMD EPYC, Intel Xeon).", "optB88-vdW single point on a slab in our DFT code, with a search for lower electronic states, 2 runs (136 to 161 atoms): 37 to 172 s each on 16 vCPUs (AMD EPYC, Intel Xeon).", "RPBE single point on a slab in our DFT code, with a search for lower electronic states, 2 runs (136 to 161 atoms): 28 to 34 s each on 16 vCPUs (AMD EPYC, Intel Xeon).", "rev-vdW-DF2 force constants of an adsorbate by finite differences in our DFT code, 5 runs (161 atoms): 861 to 1,507 s each on 16 vCPUs (Intel Xeon)."]}